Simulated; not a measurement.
{"formula": "BaMg2As2", "space_group": "P-3m1", "property": "point defect", "of": {"defect": "Dy on Ba's site"}, "method": {"name": "HSE06 supercell at one k-point, with the atoms held where r²SCAN+rVV10 left them after a search in PBEsol, and corrected for its size, with the 4f electrons of Dy held in the core, as many as Dy³⁺ has", "program": "VASP 6.6.1, with our DFT code for the band gap and the permittivities, and pydefect 0.10.1 for the correction", "known_error": "This sort of defect wasn't checked systematically, but donors' levels deeper than 0.1 eV were 0.3 eV from measured ones on average, and anion vacancies' 0.5 eV; any level at which the 4f shell of Dy gains or loses an electron is missing, and so is any charge that needs one."}, "notes": ["Charges from +1 to −1 were calculated, in a supercell of 50 atoms whose images lie 10.9 Å apart. There, at one mean-value k-point, away from Γ, VASP relaxed ten defect structures with PBEsol, and then, with r²SCAN+rVV10, the best at each charge that the defect held. A relaxation stops, often at its first step in the second functional, once it is predicted to gain under 4 meV more in the first or 8 meV in the second, and that gain is counted. One that runs out of steps may have up to 50 meV left. The size correction (after Kumagai and Oba) uses a static permittivity of 13.5 to 15.6 by axis.", "Only the nearest neighbours are listed, so longer bonds may be left out.", "A shallow level's depth isn't the hybrid's own, since the model takes its mass and permittivity from the study in r²SCAN.", "The remaining notes are on the crystal's structure and ground state.", "The gap in r²SCAN+rVV10 is typically 20 to 30% too narrow, by our tests."], "caution": "Some of these results are doubtful; see the notes after them.", "structure": {"cell": {"a": 4.47, "c": 7.724}, "sites": [["Ba", "1a", 0, 0, 0], ["Mg", "2d", "1/3", "2/3", 0.3772], ["As", "2d", "1/3", "2/3", 0.7265]], "relaxed_in": "r²SCAN+rVV10", "starting_structure": "a calculated one from the Materials Project"}, "values": {"host_band_gap_eV": 1.67, "stable_charges": [1, 0], "transition_levels": [{"charges": "+1/0", "above_valence_band_eV": 1.64, "below_conduction_band_eV": 0.03, "kind": "shallow donor"}]}, "ground_state": {"method": "r²SCAN+rVV10", "program": "our DFT code", "energy_above_hull_meV_per_atom": 0, "magnetic_order": "none"}, "notes_on_the_results": {"notes": ["VASP then ran HSE06 on two of the defect's structures and on the perfect cell, with the atoms held. Those are the states that were stable in r²SCAN or might become so, and the hybrid hasn't tested any other charge. The valence-band top is the perfect cell's highest level, moved by r²SCAN's step from its k-point to the true top, and the gap of 1.7 eV is HSE06's by our DFT code.", "As the Fermi level rises through the gap, the defect's charge goes from +1 to 0. (+1/0) is shallow: no deeper state of its electron was found, and a hydrogen-like model with a calculated band mass of 0.38 free-electron masses binds it by roughly 0.026 eV. No negative state was found to be stable in the gap.", "Counting from the valence-band top, the study from r²SCAN+rVV10's energies, in the same gap, has (+1/0) shallow, about 0.026 eV from the conduction-band bottom by a hydrogen-like model.", "At a charge of +1, it has 6 As at 3.11 to 3.24 Å and 6 Mg at 3.85 to 3.90 Å, where Ba had 6 As at 3.34 Å and 6 Mg at 3.89 Å.", "The 4f electrons of Dy are held in the core, so any band edge, level or trapping that they would bring is left out. At a charge of −1 the extra electrons spread widely from each of the search's usual starting structures that settled in PBEsol, whose conduction band lies too low. So four distorted starting structures were relaxed again at a k-point where that band lies 0.12 eV higher. None gave a settled structure with those electrons localised in the gap. A DX centre isn't ruled out."]}, "run_times": {"this_property": ["Our DFT code, r²SCAN single point, 2 runs (5 atoms): 5 s (75 k-points) and 10 s (375 k-points) on 4 vCPUs (AMD EPYC).", "Our DFT code, r²SCAN single point with band energies, 4 runs (5 atoms): from 6 s (75 k-points, bands at 12 k-points) to 11 s (75 k-points, bands at 68 k-points) on 4 vCPUs (AMD EPYC), summing to 33 s.", "Our DFT code, HSE06 single point with band energies (5 atoms, 144 k-points, bands at 1 k-point): 24 s on 16 vCPUs (AMD EPYC).", "Our DFT code, r²SCAN DFPT Γ-point phonons, permittivity and Born charges with their ground state (5 atoms, 144 k-points, 320-point k-mesh for the density and further k-points of its own for the field's response): 25 s on 16 vCPUs (AMD EPYC).", "pydefect, finite-size charge corrections, 10 runs: 1 to 3 s each on 4 vCPUs, summing to 23 s.", "Its runs, timed or not, include those on the perfect crystal, and the semilocal search for the defect's structures."]}}